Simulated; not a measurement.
{"material": "amorphous SiO₂/largely crystalline HfO₂ with an oxide layer of 50% Gd and 50% Nb", "family": "dipole layers between amorphous silica and largely crystalline hafnia", "design": {"dopant": "Nb", "codopant": "Gd", "share": 50}, "added_cations_1e14_per_cm2": {"Gd": 3.63, "Nb": 3.63}, "method": "Learned potentials made this structure. NEP89 quenched the two films, and PET-MAD relaxed them, and then, with every mass set to 25 u, melted the middle of the stack at 5000 K, held it at 3200 K for 4.5 ps, cooled it to 1400 K in 9 ps and then to 100 K, and relaxed it. r²SCAN in VASP at 420 eV (PAW, Γ point, dipole correction) then relaxed it for up to 12 steps, towards 0.12 eV/Å. Atoms tagged 0 stayed where the potentials put them, and those tagged 2 moved as one body. A threshold shift is the vacuum step of a blank, which is the same stack with a layer of HfO₂, less this stack's. The learned potential is poor for open 4f shells, so it melted Y in place of Gd, and only the DFT relaxation tells the two apart. There Gd is trivalent, with its 4f electrons held in the core, so their levels are left out of the gap. Our DFT code has no PAW file of Eu, Gd or Yb with 4f in the core, so VASP calculated these cells. The undoped ones are our DFT code's.", "check_against_measurements": "This method missed its check: for six elements, differences between mean shifts were 0.32 V off, where 0.25 was allowed and predicting no change gives 0.44. That supports a large change's direction, and not its size. The other quantities are unchecked. Measured with Gd alone, in other stacks: about −0.35 V from a cap of unknown dose, though +0.11 V without the gate's silicon overlayer (Caraveo-Frescas et al., Applied Physics Letters, 2012). No measured shift was compared for Nb.", "limits": "There is no silicon channel, gate metal or fixed charge, and the layer was put at the interface by hand. The potentials have no explicit long-range electrostatics. PET-MAD's energies favour large dipoles more than r²SCAN's do, so it probably exaggerates differences between layers. The slab's free faces can set its gap. The melt's height is fixed by an assumed volume for each oxide, which the added thickness mostly repeats.", "note": "This is one small glass. Its step scatters from glass to glass by 0.6 to 1.2 V, depending on the layer, so only the mean of many is a prediction. A state's shares are of its weight inside VASP's PAW spheres, and another division would give other shares.", "zero_of_the_shifts": "The blank only adds HfO₂ to HfO₂, which should shift nothing, yet its vacuum step lies 0.26 ± 0.05 V from that of the stack with no layer, for an unknown cause. So the zero of these shifts is unsure by about that much, and those from the blank were mostly more negative than the measured ones. This layer's mean shift is negative from the blank and positive from the stack with no layer, so the calculation doesn't show which way it moves a threshold.", "threshold_shift_of_all_cells_V": {"mean": -0.213, "standard_error": 0.074, "cells": 127, "mean_from_the_stack_with_no_layer": 0.05}, "r2SCAN": {"vacuum_step_hafnia_less_silica_eV": -1.683, "slab_gap_eV": 3.556, "highest_filled_state_shares": {"O": 0.95, "Si": 0.0, "Hf": 0.01, "Gd": 0.03, "Nb": 0.01}, "lowest_empty_state_shares": {"O": 0.14, "Si": 0.01, "Hf": 0.02, "Gd": 0.02, "Nb": 0.82}, "threshold_shift_V": 0.388, "largest_force_left_eV_per_angstrom": 0.083, "dopants": {"Gd": {"effective_coordination_number": 5.25, "oxygen_bond_angstrom": 2.295, "share_of_its_oxygens_on_Si": 0.32, "share_of_its_oxygens_on_Hf": 0.42}, "Nb": {"effective_coordination_number": 4.52, "oxygen_bond_angstrom": 1.925, "share_of_its_oxygens_on_Si": 0.33, "share_of_its_oxygens_on_Hf": 0.33}}, "Si_O_Si_bridges": 42, "oxygens_on_one_Si": 12, "O_O_bonds": 0}, "structure_from_the_learned_potentials": {"cell_angstrom": [10.5, 10.5, 30.0], "elements": "O O Si O O O O Si O O O Si O O O Si O Si Si O O O O O O O Si O Si Si O O O Si O O Si O Si O Si O O O O Si O O Si O Si O O O O Si O O Si O O Si Si O O Si Si O Si Si O O O O Hf O O O O O O O O O Hf Hf O Hf Hf O O Hf O Hf O O O Hf O Hf Hf O O O O O O Hf Hf O O O Hf Hf O O Hf O Hf O O Hf O O O Hf O O O O Hf Hf O Hf O O O Hf O O O O Hf Hf Gd O O O O Nb Gd O O O Nb O O Nb O Gd O O O Gd O O O Nb", "tags": "100010011000011001001011001001101010111110011001111100111000010011110011221211122212221211122112112121212221221112121211222212211112221121112121111111111111111111111111", "positions_angstrom": [[6.281, 9.25, 9.94], [10.329, 9.98, 5.658], [3.38, 1.358, 6.362], [6.757, 5.049, 8.555], [0.656, 9.183, 10.146], [6.169, 8.656, 5.858], [4.841, 9.188, 8.041], [1.768, 9.161, 11.341], [6.509, 4.785, 17.354], [3.032, 5.545, 5.433], [8.821, 7.913, 5.734], [7.364, 7.682, 6.402], [7.902, 3.769, 6.586], [8.145, 7.898, 10.742], [4.466, 0.756, 10.114], [0.332, 0.782, 6.477], [10.494, 8.426, 7.767], [4.702, 2.003, 9.01], [10.331, 9.633, 8.856], [9.469, 2.91, 8.583], [9.281, 3.904, 11.015], [4.723, 3.605, 9.183], [5.15, 5.986, 10.406], [6.041, 1.149, 8.419], [10.488, 4.592, 6.878], [1.016, 7.548, 5.468], [10.345, 3.365, 9.917], [3.54, 8.05, 6.096], [9.413, 3.357, 7.022], [7.92, 3.661, 11.847], [7.09, 7.466, 12.96], [0.295, 0.471, 8.08], [0.758, 2.271, 10.717], [10.304, 8.426, 6.136], [7.84, 4.834, 12.966], [1.853, 0.997, 6.041], [7.016, 0.907, 13.094], [7.118, 9.995, 12.237], [4.122, 2.129, 13.37], [1.162, 7.22, 15.482], [1.477, 1.728, 12.118], [9.912, 2.078, 6.154], [6.963, 6.157, 6.098], [6.642, 3.808, 10.88], [0.821, 4.569, 9.355], [3.625, 4.202, 6.2], [1.872, 6.428, 7.599], [1.643, 0.109, 12.025], [7.702, 8.641, 9.372], [1.324, 8.031, 12.503], [5.806, 4.676, 9.808], [7.836, 2.156, 12.458], [3.558, 1.579, 7.968], [3.666, 2.724, 5.51], [3.04, 2.276, 12.166], [5.361, 10.298, 9.106], [0.72, 2.096, 13.479], [4.324, 0.111, 5.894], [2.386, 6.914, 6.115], [5.187, 4.408, 6.567], [7.48, 7.823, 8.001], [7.998, 8.634, 12.214], [4.714, 9.126, 6.439], [2.556, 3.998, 7.423], [9.375, 8.957, 12.892], [7.75, 6.188, 13.83], [5.965, 5.997, 16.489], [4.787, 3.639, 13.539], [6.7, 4.818, 6.944], [1.29, 4.928, 7.835], [6.635, 5.912, 14.974], [8.748, 9.839, 9.158], [6.386, 5.712, 24.502], [1.136, 8.466, 22.742], [2.862, 3.17, 18.939], [1.127, 5.738, 22.55], [6.355, 2.035, 20.611], [1.098, 1.979, 18.68], [6.412, 4.882, 20.671], [4.64, 8.468, 22.73], [4.638, 0.493, 22.545], [6.386, 0.462, 24.498], [6.174, 7.453, 17.112], [2.883, 5.713, 24.496], [9.888, 9.586, 23.039], [8.134, 1.749, 24.135], [2.874, 4.447, 20.94], [8.134, 6.998, 24.132], [1.039, 0.694, 20.314], [8.432, 4.273, 18.977], [2.41, 7.672, 17.632], [4.636, 1.751, 24.129], [4.634, 3.216, 22.74], [4.673, 0.773, 20.409], [1.528, 4.777, 18.713], [9.885, 8.151, 24.567], [7.645, 0.595, 14.558], [7.95, 0.807, 20.39], [6.383, 8.153, 24.554], [4.46, 5.81, 20.456], [4.635, 7.003, 24.124], [2.664, 6.974, 20.514], [6.383, 2.903, 24.563], [2.842, 1.761, 20.473], [1.131, 3.214, 22.739], [9.883, 5.709, 24.502], [8.142, 8.463, 22.742], [9.568, 8.628, 19.268], [9.881, 4.333, 23.032], [9.882, 2.901, 24.56], [9.969, 8.475, 17.318], [7.786, 7.451, 19.477], [8.37, 5.687, 20.355], [2.882, 4.334, 23.032], [8.065, 9.936, 18.863], [2.889, 8.152, 24.553], [3.068, 8.557, 19.358], [9.889, 0.46, 24.511], [9.725, 2.762, 18.188], [1.124, 9.532, 18.996], [2.883, 2.902, 24.559], [2.888, 9.585, 23.028], [8.141, 0.487, 22.554], [4.637, 5.738, 22.546], [9.846, 9.815, 20.906], [1.134, 1.749, 24.131], [2.89, 0.461, 24.496], [4.922, 7.54, 19.568], [4.188, 6.71, 13.195], [6.304, 9.888, 20.791], [6.349, 3.523, 18.884], [6.386, 4.334, 23.034], [8.132, 3.209, 22.739], [1.132, 7.0, 24.131], [9.715, 1.755, 20.171], [10.165, 6.889, 20.056], [8.133, 5.737, 22.55], [1.146, 5.6, 20.474], [4.457, 4.568, 18.943], [2.912, 9.822, 20.927], [1.131, 0.491, 22.55], [4.482, 9.951, 18.768], [6.392, 9.586, 23.028], [6.323, 8.752, 18.615], [1.723, 5.21, 16.557], [9.972, 4.538, 20.994], [2.206, 10.482, 16.658], [4.362, 5.716, 16.081], [9.225, 6.692, 14.26], [4.059, 5.232, 14.23], [4.259, 1.096, 16.71], [3.229, 8.724, 10.887], [9.473, 1.35, 16.694], [5.424, 1.188, 13.084], [1.204, 8.872, 16.753], [0.135, 3.709, 16.616], [6.295, 10.167, 16.962], [7.507, 0.995, 16.445], [3.405, 1.581, 14.704], [1.116, 1.847, 15.562], [2.33, 4.827, 14.45], [6.193, 2.206, 16.194], [4.713, 2.069, 18.688], [4.967, 7.735, 11.489], [7.682, 1.954, 18.375], [2.833, 3.0, 16.926], [0.455, 9.571, 14.969], [0.183, 8.024, 13.985]]}, "structure_after_r2SCAN": {"cell_angstrom": [10.5, 10.5, 30.0], "elements": "O O Si O O O O Si O O O Si O O O Si O Si Si O O O O O O O Si O Si Si O O O Si O O Si O Si O Si O O O O Si O O Si O Si O O O O Si O O Si O O Si Si O O Si Si O Si Si O O O O Hf O O O O O O O O O Hf Hf O Hf Hf O O Hf O Hf O O O Hf O Hf Hf O O O O O O Hf Hf O O O Hf Hf O O Hf O Hf O O Hf O O O Hf O O O O Hf Hf O Hf O O O Hf O O O O Hf Hf Gd O O O O Nb Gd O O O Nb O O Nb O Gd O O O Gd O O O Nb", "tags": "100010011000011001001011001001101010111110011001111100111000010011110011221211122212221211122112112121212221221112121211222212211112221121112121111111111111111111111111", "positions_angstrom": [[6.296, 9.279, 9.934], [10.329, 9.98, 5.658], [3.38, 1.358, 6.362], [6.757, 5.049, 8.555], [0.659, 9.202, 10.147], [6.169, 8.656, 5.858], [4.841, 9.188, 8.041], [1.784, 9.203, 11.325], [6.522, 4.833, 17.412], [3.032, 5.545, 5.433], [8.821, 7.913, 5.734], [7.364, 7.682, 6.402], [7.902, 3.769, 6.586], [8.097, 7.856, 10.736], [4.483, 0.777, 10.117], [0.332, 0.782, 6.477], [10.494, 8.426, 7.767], [4.707, 2.009, 8.999], [10.331, 9.633, 8.856], [9.469, 2.91, 8.583], [9.268, 3.897, 11.011], [4.723, 3.605, 9.183], [5.103, 6.004, 10.359], [6.041, 1.156, 8.398], [10.488, 4.592, 6.878], [1.016, 7.548, 5.468], [10.342, 3.375, 9.916], [3.54, 8.05, 6.096], [9.413, 3.357, 7.022], [7.917, 3.669, 11.862], [7.133, 7.434, 12.993], [0.295, 0.471, 8.08], [0.779, 2.295, 10.705], [10.304, 8.426, 6.136], [7.886, 4.807, 13.023], [1.853, 0.997, 6.041], [7.026, 0.892, 13.097], [7.133, 9.968, 12.262], [4.156, 2.143, 13.369], [1.223, 7.292, 15.512], [1.503, 1.766, 12.103], [9.912, 2.078, 6.154], [6.963, 6.157, 6.098], [6.63, 3.884, 10.918], [0.813, 4.583, 9.354], [3.625, 4.202, 6.2], [1.872, 6.428, 7.599], [1.652, 0.145, 12.019], [7.698, 8.634, 9.372], [1.391, 8.065, 12.491], [5.794, 4.693, 9.804], [7.813, 2.148, 12.433], [3.558, 1.579, 7.968], [3.666, 2.724, 5.51], [3.074, 2.294, 12.162], [5.364, 10.307, 9.103], [0.754, 2.171, 13.456], [4.324, 0.111, 5.894], [2.386, 6.914, 6.115], [5.187, 4.408, 6.567], [7.48, 7.823, 8.001], [8.002, 8.599, 12.213], [4.714, 9.126, 6.439], [2.556, 3.998, 7.423], [9.409, 8.924, 12.83], [7.801, 6.173, 13.873], [5.997, 6.049, 16.533], [4.861, 3.635, 13.534], [6.7, 4.818, 6.944], [1.29, 4.928, 7.835], [6.69, 5.935, 15.032], [8.754, 9.828, 9.185], [6.403, 5.81, 24.528], [1.153, 8.564, 22.767], [2.893, 3.244, 19.005], [1.144, 5.836, 22.576], [6.38, 2.115, 20.667], [1.119, 2.083, 18.754], [6.435, 4.986, 20.708], [4.657, 8.566, 22.755], [4.655, 0.59, 22.57], [6.403, 0.56, 24.523], [6.204, 7.5, 17.18], [2.9, 5.811, 24.522], [9.906, 9.684, 23.065], [8.151, 1.846, 24.16], [2.894, 4.544, 20.988], [8.152, 7.095, 24.157], [1.061, 0.779, 20.353], [8.448, 4.357, 19.033], [2.413, 7.736, 17.695], [4.653, 1.848, 24.154], [4.652, 3.314, 22.765], [4.697, 0.851, 20.446], [1.574, 4.846, 18.791], [9.903, 8.248, 24.592], [7.662, 0.608, 14.565], [7.971, 0.893, 20.424], [6.401, 8.251, 24.579], [4.476, 5.9, 20.493], [4.652, 7.1, 24.149], [2.686, 7.059, 20.541], [6.4, 3.001, 24.589], [2.869, 1.832, 20.519], [1.149, 3.311, 22.764], [9.9, 5.806, 24.528], [8.159, 8.56, 22.767], [9.583, 8.721, 19.308], [9.898, 4.43, 23.057], [9.899, 2.999, 24.585], [9.944, 8.603, 17.354], [7.81, 7.554, 19.538], [8.396, 5.781, 20.385], [2.899, 4.432, 23.057], [8.079, 10.02, 18.91], [2.906, 8.25, 24.578], [3.084, 8.638, 19.402], [9.906, 0.558, 24.536], [9.754, 2.853, 18.238], [1.142, 9.632, 19.042], [2.9, 3.0, 24.584], [2.906, 9.683, 23.054], [8.158, 0.585, 22.579], [4.654, 5.835, 22.572], [9.869, 9.894, 20.943], [1.151, 1.847, 24.156], [2.907, 0.559, 24.521], [4.933, 7.628, 19.612], [4.163, 6.696, 13.197], [6.324, 9.977, 20.83], [6.376, 3.606, 18.957], [6.403, 4.432, 23.059], [8.149, 3.307, 22.765], [1.15, 7.097, 24.156], [9.73, 1.829, 20.219], [10.191, 6.95, 20.0], [8.15, 5.835, 22.576], [1.167, 5.702, 20.515], [4.48, 4.643, 19.004], [2.93, 9.902, 20.963], [1.148, 0.588, 22.576], [4.496, 10.026, 18.813], [6.409, 9.683, 23.054], [6.344, 8.817, 18.665], [1.798, 5.333, 16.638], [9.992, 4.65, 21.032], [2.205, 10.584, 16.666], [4.394, 5.785, 16.116], [9.273, 6.682, 14.31], [4.086, 5.214, 14.262], [4.29, 1.16, 16.753], [3.239, 8.784, 10.828], [9.52, 1.452, 16.748], [5.428, 1.157, 13.088], [1.204, 8.966, 16.774], [0.165, 3.822, 16.71], [6.321, 10.218, 17.02], [7.556, 1.049, 16.474], [3.432, 1.645, 14.719], [1.15, 2.0, 15.565], [2.35, 4.752, 14.517], [6.237, 2.275, 16.196], [4.747, 2.154, 18.76], [4.949, 7.747, 11.486], [7.705, 2.046, 18.427], [2.887, 3.072, 17.001], [0.432, 9.624, 14.963], [0.22, 8.045, 13.977]]}, "run_times": ["melt and quench of 2 cells with the learned potential PET-MAD, 64 runs (168 atoms): 2,176 to 6,065 s each on 4 vCPUs (AMD EPYC, Intel Xeon).", "r²SCAN relaxation in VASP, 128 runs (168 atoms): 936 to 8,833 s each on 16 vCPUs (AMD EPYC, Intel Xeon).", "HSE06 single point in VASP, 4 runs (168 atoms): 1,689 to 2,091 s each on 16 vCPUs (AMD EPYC)."]}